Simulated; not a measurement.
{"formula": "CuPtWO6", "space_group": "Pc", "property": "lattice thermal conductivity", "of": {"temperature_K": 300}, "method": {"name": "the phonons' Boltzmann equation with three-phonon, four-phonon and isotope scattering but none by spins, and wave-like tunnelling between branches, on forces from r²SCAN", "program": "The DFT code, phono3py 4.13 and FourPhonon 1.3, with our own scripts for the force constants", "known_error": "In our test of r²SCAN near 300 K on 44 crystals that are bonded in three dimensions, it lay typically 13% above single crystals' measured values and 50% above polycrystals', and one in ten was off by a factor of 2. None of those was a metal or a magnet, or held hydrogen."}, "notes": ["The crystal is taken as perfectly ordered, and any mixing of its elements on one kind of site, as in a solid solution, would usually lower the conductivity, and greatly if their masses differ widely.", "The conductivity is a mean over directions, for the perfect lattice as it is at 0 K, whether or not that survives to this temperature.", "The force constants were fitted to the forces in 70 randomly displaced supercells, with Born charges found by perturbation theory with PBEsol+U, on the crystal as relaxed in that, with a U of 7 eV on Cu and 6.2 eV on W.", "The forces are those of the antiferromagnetic state that was calculated, at 0 K. Heat that the spins carry is left out, and so is their scattering of phonons. That scattering would lower the lattice's part, above all where the spins are disordered. In our test at 300 K, MnF₂, MnO and MnTe, and NiO and Fe₂O₃ with a U, came out at 0.7 to 1.4 times their measured conductivities, but Cr₂O₃ at 3.4 times.", "The strongest bonds set the cubic forces' share, which says little of a loosely held atom.", "The carriers' medians are weighted by the heat that each mode carries, and that of the free path needn't be the product of the other two. These medians follow whichever modes still carry the heat, so more scattering can raise them.", "Branches are counted from the lowest at each wavevector.", "The phonons' mesh has 405 wavevectors, and a listed mode's share of the heat is that of all its equivalent wavevectors together. The modes nearest Γ also stand for the longer waves that the mesh misses, so their shares, and those of the lowest frequencies, depend on the mesh.", "Tunnelling between branches is in the conductivity, and is left out of the shares of the heat and of the medians.", "The heat capacity and the diffusivity too are the vibrations' alone.", "Wavevectors q are in the reciprocal axes of the conventional cell.", "The values leave out spin–orbit coupling.", "The remaining notes are on the crystal's structure and ground state.", "r²SCAN binds monovalent Cu in oxides too weakly against divalent Cu and the metal, by about 0.1 eV for each Cu atom in our test against measurement. So it makes Cu₂O unstable against CuO and Cu, though the real one is stable.", "r²SCAN can choose the wrong magnetic order, or give one to a crystal that really has none."], "caution": "The crystal's structure or ground state is in some doubt; see the notes after the results.", "structure": {"cell": {"a": 4.621, "b": 4.636, "c": 10.144, "beta": 115.64}, "sites": [["Cu", "2a", 0, 0.2492, 0], ["Pt", "2a", 0.327, 0.2639, 0.3313], ["W", "2a", 0.6672, 0.2405, 0.6696], ["O", "2a", 0.0218, 0.4287, 0.8265], ["O", "2a", 0.3203, 0.0577, 0.5046], ["O", "2a", 0.3798, 0.4722, 0.172], ["O", "2a", 0.6087, 0.029, 0.8116], ["O", "2a", 0.6977, 0.4315, 0.5063], ["O", "2a", 0.9665, 0.0673, 0.164]], "relaxed_in": "r²SCAN", "starting_structure": "a calculated one from the Alexandria database"}, "values": {"conductivity_W_per_m_K": 8.0, "conductivity_by_axis_W_per_m_K": {"a": 8.0, "b": 7.0, "c": 9.8}, "principal_conductivities_W_per_m_K": [7.0, 7.3, 9.8], "isotopically_pure_conductivity_W_per_m_K": 8.1, "conductivity_in_100_nm_grains_W_per_m_K": 5.1, "conductivity_by_axis_within_one_100_nm_grain_W_per_m_K": {"a": 5.3, "b": 4.9, "c": 5.5}, "frequency_below_which_heat_is_carried_in_100_nm_grains_cm-1": {"50%": 84, "90%": 194}, "percent_of_heat_by_the_lowest_three_branches_in_100_nm_grains": 57, "lattice_thermal_diffusivity_mm2_per_s": 2.8, "isochoric_heat_capacity_MJ_per_m3_K": 2.83, "heat_carriers": {"median_free_path_nm": 48, "median_speed_km_per_s": 2.8, "median_lifetime_ps": 13, "percent_of_heat_capacity_that_carries_half_the_heat": 0.84}, "frequency_below_which_heat_is_carried_cm-1": {"50%": 64, "90%": 161}, "percent_of_heat_by_frequency_cm-1": {"0 to 25": 12, "25 to 50": 28, "50 to 75": 18, "75 to 100": 18, "100 to 125": 9, "125 to 150": 4, "150 to 175": 2, "175 to 200": 3, "200 to 225": 1, "over 225": 5}, "percent_of_heat_by_branch": {"1": 29, "2": 19, "3": 21, "4": 6, "5": 10, "6": 2, "7 to 54": 13}, "modes_that_carry_the_most_heat": [{"branch": 3, "at": "q = (0, 0, 1/5)", "equivalent_wavevectors": 2, "frequency_cm-1": 48, "speed_km_per_s": 6.4, "lifetime_ps": 40, "percent_of_heat": 3.6}, {"branch": 1, "at": "q = (0, 0, 1/5)", "equivalent_wavevectors": 2, "frequency_cm-1": 22, "speed_km_per_s": 3.0, "lifetime_ps": 150, "percent_of_heat": 3.1}, {"branch": 3, "at": "q = (0, 1/9, 1/5)", "equivalent_wavevectors": 4, "frequency_cm-1": 64, "speed_km_per_s": 5.8, "lifetime_ps": 21, "percent_of_heat": 3.0}, {"branch": 2, "at": "q = (0, 0, 1/5)", "equivalent_wavevectors": 2, "frequency_cm-1": 22, "speed_km_per_s": 3.1, "lifetime_ps": 140, "percent_of_heat": 2.9}, {"branch": 3, "at": "q = (1/9, 0, −1/5)", "equivalent_wavevectors": 2, "frequency_cm-1": 49, "speed_km_per_s": 5.8, "lifetime_ps": 29, "percent_of_heat": 2.4}, {"branch": 1, "at": "q = (1/9, 0, −1/5)", "equivalent_wavevectors": 2, "frequency_cm-1": 26, "speed_km_per_s": 3.0, "lifetime_ps": 97, "percent_of_heat": 2.2}, {"branch": 1, "at": "q = (1/9, 1/9, −1/5)", "equivalent_wavevectors": 4, "frequency_cm-1": 24, "speed_km_per_s": 2.4, "lifetime_ps": 80, "percent_of_heat": 2.0}, {"branch": 1, "at": "q = (1/9, 1/9, 0)", "equivalent_wavevectors": 4, "frequency_cm-1": 24, "speed_km_per_s": 2.4, "lifetime_ps": 78, "percent_of_heat": 1.9}], "heat_capacity_weighted_anharmonic_linewidth_percent_of_frequency": 1.4, "cubic_forces_at_classical_thermal_displacements_percent_of_harmonic": 14, "four_phonon_percent_of_heat_carrying_phonons_scattering": 6, "tunnelling_percent_of_conductivity": 4}, "ground_state": {"method": "r²SCAN", "program": "dft", "energy_above_hull_meV_per_atom": 71, "magnetic_order": "antiferromagnetic"}, "notes_on_the_results": {"notes": ["The direction of the lowest principal value lies along b.", "The conductivity would be 6% higher without four-phonon scattering, and unchanged in the relaxation-time approximation.", "Our own correction for the longest sound waves, which phono3py's mesh samples poorly, gives 14% of the conductivity.", "The grains' walls are taken to scatter every phonon. The conductivity in grains includes 0.34 W/(m K) of tunnelling, which was calculated again with the walls' scattering added to the modes' widths. The values by axis within one grain include tunnelling.", "Tunnelling isn't calculated again for the mean values without four-phonon scattering and with one isotope of each element, but is held at 0.34 W/(m K).", "By the fitted force constants, the lowest optical mode at Γ is 81 cm⁻¹, moving the atoms mostly along b, with 52% of its kinetic energy on W, 28% on Pt and 16% on O; and the lowest mode of the waves that double the cell, at q = (0, 0, 1/2), is 51 cm⁻¹, with 39% of its kinetic energy on W, 33% on Pt, 17% on O and 11% on Cu. A mode can be low because its atoms are heavy, so these shares needn't show which atom is held most loosely.", "A separate calculation of its harmonic spectrum, by frozen waves, found no imaginary mode at its own wavevectors.", "The remaining notes are on the crystal's structure and ground state.", "The crystal's relaxation began in space group P4_2nm with 18 atoms in the primitive cell, and didn't keep that symmetry.", "Without a U, the gap in r²SCAN of a compound with moments on an open d shell can be several times too narrow."]}, "run_times": {"this_property": ["Drawing of randomly displaced supercells: 6 s on 4 vCPUs (AMD EPYC).", "r²SCAN single point, 74 runs (spin-polarised): from 42 s (144 atoms, 4 k-points) to 5.6 min (180 atoms, 8 k-points) on 16 vCPUs, summing to 1.9 h.", "PBEsol+U single point, 2 runs (36 atoms, 24 k-points, spin-polarised): 38 to 40 s each on 4 vCPUs (AMD EPYC).", "PBEsol+U single point, 2 runs (36 atoms, 96 k-points, spin-polarised): 41 s each on 16 vCPUs (AMD EPYC).", "PBEsol+U search for the lowest filling of the orbitals (36 atoms, 8 k-points, spin-polarised, light settings): 2.0 min on 4 vCPUs (AMD EPYC).", "PBEsol+U relaxation (36 atoms, 60 k-points, spin-polarised, 6 steps): 66 s on 16 vCPUs (AMD EPYC).", "PBEsol+U single point with band energies, 3 runs (36 atoms, 96 k-points, spin-polarised): from 62 s (bands at 10 k-points) to 1.8 min (bands at 114 k-points) on 16 vCPUs (AMD EPYC), summing to 4.2 min.", "PBEsol+U DFPT permittivity and Born charges with their ground state (36 atoms, 72 k-points, further k-points of its own for the field's response, spin-polarised): 4.6 min on 16 vCPUs (AMD EPYC).", "phono3py and FourPhonon, phonon Boltzmann transport with three-phonon scattering and randomly sampled four-phonon processes, after a fit of force constants to given forces (18 atoms, 405 three-phonon q-points): 11 min on 16 vCPUs (AMD EPYC).", "Together these used 37 vCPU-hours."]}}